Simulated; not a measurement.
{"formula": "CoAl", "space_group": "Pm-3m", "property": "the elastic constants, and the bulk, shear and Young's moduli, in a hybrid", "method": {"name": "small strains in a hybrid, starting from the crystal as relaxed in r²SCAN0", "program": "dft", "run_in": "r²SCAN0", "in_general": "The crystal is strained slightly along each independent direction, in the hybrid that relaxed it and its own magnetic order. Each cell's atoms are relaxed on a coarse k-mesh, and r²SCAN's change of stress on a fine one corrects for that, except in a magnetic or correlated insulator, or where a strain nearly closes r²SCAN's gap. The moduli are Hill's means at 0 K. The DFT code relaxes the crystal and each strained cell's atoms, and gives the stresses. Our own scripts combine them and fit the constants.", "caveats": ["Those differ slightly, which adds to the error of any difference between the runs, and can by itself fail a check."]}, "caution": "Some of these results are doubtful; see the notes after them.", "structure": {"cell": {"a": 2.909}, "sites": [["Co", "1a", 0, 0, 0], ["Al", "1b", 0.5, 0.5, 0.5]], "relaxed_in": "r²SCAN0", "starting_structure": "a calculated one from the Open Quantum Materials Database"}, "values": {"bulk_modulus_in_GPa": null, "shear_modulus_in_GPa": null, "Young's_modulus_in_GPa": null}, "notes_on_the_results": {"notes": ["There are no reliable elastic constants in r²SCAN0. A strained cell lies 1.5 meV per atom lower than it would if its stress were linear in the strain, so the stresses give no reliable elastic constants. That can happen where a strain lets an open shell's orbitals or spins settle into another state, or where the crystal is near an instability.", "A linear fit to the stresses all the same gives, in GPa, C₁₁ = 247, C₁₂ = 53.8, C₄₄ = 122 (atoms relaxed under strains of about 2%, averaged over magnetic domains). Hill's mean of those gives a bulk modulus of 118 GPa and a shear modulus of 111 GPa. These numbers may be far off, and don't count as results."]}, "run_times": {"this_calculation": ["r²SCAN relaxation in a fixed cell for the elastic constants, 5 runs (4 atoms, 8,100 k-points, spin-polarised, 1 step): 9 to 46 s each on 16 vCPUs, summing to 2.3 min.", "r²SCAN0 relaxation in a fixed cell for the elastic constants, 5 runs (4 atoms, 432 k-points, spin-polarised, 1 step): 65 s to 3.5 min each on 16 vCPUs (AMD EPYC), summing to 9.6 min.", "r²SCAN single point for the elastic constants, 9 runs (4 atoms, spin-polarised): from 6 s (432 k-points) to 10 s (686 k-points) on 4 vCPUs (AMD EPYC), summing to 71 s.", "r²SCAN single point for the elastic constants, 5 runs (4 atoms, 8,100 k-points, spin-polarised): 14 to 29 s each on 16 vCPUs, summing to 1.8 min.", "r²SCAN0 single point for the elastic constants, 4 runs (4 atoms, 686 k-points, spin-polarised): 1.8 to 3.6 min each on 16 vCPUs, summing to 10 min.", "Together these used 6.5 vCPU-hours."]}}